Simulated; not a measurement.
{"formula": "Hf2.5Sc2.5Ga3", "space_group": "P6_3/mcm", "property": "random alloy", "of": {"alloy": "(Hf1-xScx)5Ga3", "x": 0.5}, "method": {"name": "r²SCAN on a special quasirandom cell of 64 atoms, at 0 K and without the entropy of mixing", "program": "The DFT code, and icet 4.0 for the arrangement", "known_error": "We have no test on such alloys, and in our tests on eight alloys of two metals, the mixing energy missed the measured or fitted one by 17 meV per atom on average, and by 48 in Cu–Au."}, "notes": ["Hf is spread evenly over 2 kinds of site, though real atoms may prefer one."], "caution": "Some of these results are doubtful; see the notes after them.", "values": {"mixing_energy_meV_per_atom": 9.0, "interaction_parameter_eV_per_shared_site": 0.057, "formation_energy_eV_per_atom": -0.541, "net_spin_moment_μB_per_atom": 0.0, "density_g_per_cm3": 7.94, "volume_Å3_per_atom": 20.07, "volume_above_vegards_law_percent": -0.8}, "structure": {"cell": {"a": 7.958, "c": 5.854}, "sites": [[{"Hf": 0.5, "Sc": 0.5}, "4d", "1/3", "2/3", 0], [{"Hf": 0.5, "Sc": 0.5}, "6g", 0.238, 0, 0.25], ["Ga", "6g", 0.6017, 0, 0.25]], "relaxed_in": "r²SCAN", "starting_structure": "one between the relaxed Hf5Ga3 and Sc5Ga3, both begun in the structure of Hf5Ga3, which is a measured one from the Crystallography Open Database"}, "ground_state": {"method": "r²SCAN", "program": "dft", "energy_above_hull_meV_per_atom": 25}, "notes_on_the_results": {"notes": ["The cell didn't keep the structure that is given, since the atoms of one kind of site moved 0.18 Å together, so its values are those of a distorted form.", "By a learned potential, Sc5Ga3 would distort in this structure and gain 8 meV per atom. Its energy and volume leave that out, while the alloy's cell was free to distort, so the mixing energy may be too low, and the departure from Vegard's law may be the distortion's.", "Among measured and predicted phases the hull is of Sc3Ga2 (I4/mcm), Hf2Ga (I4/mcm) and Hf5Ga3 (P6_3/mcm), and lies 16 meV per atom below the end members in this structure, from which the mixing energy is taken.", "The mixing energy takes the end members on the cell's own k-points, and would be 8.9 meV per atom with them on their usual meshes. In our tests on small cells of metals, the k-points left errors of up to 4 meV per atom in the mixing energy.", "The cell's spins were started in the ferromagnetic order that was found for Hf5Ga3. No other start was tried, so a lower state may exist, and a real alloy's spins may be disordered. The mixing energy is taken from each end member's own lowest state, which for Sc5Ga3 has no moments.", "The cell ended with next to no moment.", "The structure is the supercell's average, in Hf5Ga3's symmetry, and the atoms lie up to 0.24 Å from its sites. A learned potential took the relaxation's first steps, and DFT finished it.", "The formation energy is relative to hcp Hf, hcp Sc (ferromagnetic in r²SCAN, unlike the real metal; the moments lower that metal by about 40 meV per Sc atom) and α-Ga."]}, "run_times": {"this_property": ["r²SCAN single point, 7 runs (16 atoms): from 20 s (150 k-points, light settings) to 64 s (150 k-points, spin-polarised, light settings) on 4 vCPUs (AMD EPYC), summing to 5.1 min.", "r²SCAN single point, 22 runs: from 14 s (16 atoms, 150 k-points, spin-polarised, light settings) to 4.1 min (32 atoms, 108 k-points, spin-polarised, light settings) on 16 vCPUs (AMD EPYC), summing to 30 min.", "r²SCAN relaxation, 3 runs (4 steps): from 12 s (16 atoms, 175 k-points) to 5.0 min (32 atoms, 216 k-points, spin-polarised) on 16 vCPUs (AMD EPYC), summing to 6.9 min.", "r²SCAN single point with band energies (16 atoms, 432 k-points, bands at 96 k-points, spin-polarised): 70 s on 16 vCPUs (AMD EPYC).", "r²SCAN single point with density of states (16 atoms, 80 k-points, 640-point k-mesh for the density of states, spin-polarised): 22 s on 16 vCPUs (AMD EPYC).", "r²SCAN+SOC single point with density of states, 3 runs (16 atoms, 80 k-points, 640-point k-mesh for the density of states): 7.7 to 19 min each on 16 vCPUs (AMD EPYC), summing to 35 min.", "The learned potential PET-MAD, first guess at the structure, which DFT may not use (16 atoms): 14 s on 4 vCPUs (AMD EPYC).", "r²SCAN single point, 9 runs (16 atoms): from 22 s (150 k-points, light settings) to 2.1 min (150 k-points, spin-polarised, light settings) on 4 vCPUs (Intel Xeon), summing to 7.5 min.", "r²SCAN single point, 12 runs: from 19 s (16 atoms, 150 k-points, spin-polarised, light settings) to 13 min (64 atoms, 84 k-points) on 16 vCPUs (Intel Xeon), summing to 34 min.", "r²SCAN relaxation, 4 runs (spin-polarised, 5 steps): from 38 s (16 atoms, 150 k-points) to 31 min (64 atoms, 40 k-points) on 16 vCPUs (Intel Xeon), summing to 60 min.", "r²SCAN single point with band energies (16 atoms, 175 k-points, bands at 78 k-points): 17 s on 16 vCPUs (Intel Xeon).", "The learned potential PET-OMat, relaxations of the shaken end members, with the choice of their supercell (64 atoms): 31 s on 4 vCPUs (Intel Xeon).", "icet and the learned potential PET-OMat, search for a special quasirandom structure, and its relaxation to start DFT from (64 atoms): 35 s on 4 vCPUs (Intel Xeon).", "Together these used 45 vCPU-hours.", "Of these, the runs added for a random alloy's supercell (methods run: r²SCAN, a learned potential) used 36 vCPU-hours.", "A calculation may also rest on runs that weren't added for it.", "Its runs, timed or not, include those on its pure end members."]}}